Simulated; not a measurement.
{"formula": "NdCoGe3", "space_group": "I4mm", "property": "surface energy and work function", "of": {"face": "(1 0 0)", "termination": "NdCoGe3, with NdCoGe3 at 2.15 Å beneath it as cut"}, "method": {"name": "r²SCAN on a slab", "program": "our DFT code", "known_error": "In our r²SCAN tests, work functions were 0.2 eV too low on average and up to 0.7 (37 faces of 16 crystals), and five elements' mean surface energies within 21% of measurement; compounds' are untested."}, "notes": ["The slab has no spin, so any moment that Co would take up at the face is left out.", "The surface stress is rough: in our test on one face of a metal, it went from 0.8 to 1.9 N/m with the mesh and the thickness.", "The cut breaks 19.0 Nd–Ge (3.10 to 3.33 Å), 9.5 Nd–Co (3.45 Å), 4.7 Co–Ge (2.33 Å) and 4.7 Ge–Ge (2.76 Å) bonds per nm², for the two new faces together.", "The slab is bare and stoichiometric. A learned potential (PET-OMat) chose its cut and starting positions, from which r²SCAN relaxed it. A reconstruction may have been missed, and no other thickness was tried.", "The remaining notes are on the crystal's structure and ground state.", "Nd is calculated as trivalent, with its 4f electrons held in the core, so their moment and levels are left out. Its PAW file is pslibrary's, regenerated with an added f projector that was set by agreement with VASP."], "caution": "The crystal's structure or ground state is in some doubt; see the notes after the results.", "values": {"surface_energy_J_per_m2": 1.04, "work_function_eV": 4.11, "tensile_surface_stress_averaged_over_directions_N_per_m": 2.4, "outer_atoms_move_out_from_slab_middle_A": {"Nd": -0.18, "Ge": 0.1, "Co": -0.19}}, "structure": {"cell": {"a": 4.297, "c": 9.807}, "sites": [["Nd", "2a", 0, 0, 0], ["Co", "2a", 0, 0, 0.3333], ["Ge", "2a", 0, 0, 0.5647], ["Ge", "4b", 0, 0.5, 0.2409]], "relaxed_in": "r²SCAN", "starting_structure": "a calculated one from the Materials Project", "slab": {"atoms": 30, "thickness_A": 12.9, "surface_cell": {"a": 4.3, "b": 9.81, "gamma": 90.0}}}, "ground_state": {"method": "r²SCAN", "program": "our DFT code", "energy_above_hull_meV_per_atom": 0, "magnetic_order_without_4f_moments": "none"}, "notes_on_the_results": {"notes": ["The remaining notes are on the crystal's structure and ground state.", "Learned potentials relaxed some other structures of this formula and put them higher, and DFT didn't calculate them, so one may still be lower."]}, "run_times": {"this_property": ["The learned potential PET-OMat, first guess at the structure, which DFT may not use (5 atoms): 9 s on 4 vCPUs (AMD EPYC).", "The learned potential PET-OMat, screening and relaxations of candidate slabs, 3 runs (at most 112 atoms): from 27 s (1 face) to 2.4 min (12 faces) on 16 vCPUs, summing to 3.5 min.", "Our DFT code, r²SCAN relaxation in a fixed cell, 5 runs (cell with vacuum): from 18 s (15 atoms, 81 k-points, 5 steps) to 2.5 min (40 atoms, 35 k-points, 6 steps) on 16 vCPUs (AMD EPYC), summing to 4.8 min.", "Our DFT code, r²SCAN single point, 5 runs: from 34 s (5 atoms, 2,418 k-points) to 3.0 min (40 atoms, 70 k-points, cell with vacuum) on 16 vCPUs (AMD EPYC), summing to 6.2 min.", "Our DFT code, r²SCAN single point, 4 runs: from 52 s (15 atoms, 169 k-points, cell with vacuum) to 71 s (5 atoms, 2,873 k-points) on 4 vCPUs (AMD EPYC), summing to 3.9 min.", "Together these used 4.1 vCPU-hours.", "These runs were for 5 cuts of its faces together."]}}